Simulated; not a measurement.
{"formula": "BaMgF4", "space_group": "Cmc2_1", "property": "point defect", "of": {"defect": "F vacancy", "site": ["F", "4a", 0, 0.4753, 0.3462]}, "method": {"name": "r²SCAN supercell at one k-point, searched from several starting structures in PBEsol, corrected for its size, and set against HSE06's band edges", "program": "VASP 6.6.1, with our DFT code for the band edges and the permittivity, and pydefect 0.10.1 for the correction", "known_error": "Seven anion vacancies' levels were 0.6 eV from measured ones on average; formation energies were 0.5 eV off for Schottky and Frenkel pairs, nearly all in halides, and a like calculation of neutral oxygen vacancies was 0.8 eV off."}, "notes": ["The remaining notes are on the crystal's structure and ground state.", "The gap of a halide in r²SCAN is typically 25 to 35% too narrow, by our tests."], "caution": "Some of these results are doubtful; see the notes after them.", "values": {"host_band_gap_eV": 9.31, "stable_charges": [1, 0, -1], "transition_levels": [{"charges": "+1/0", "above_valence_band_eV": 7.64, "below_conduction_band_eV": 1.67}, {"charges": "0/-1", "above_valence_band_eV": 7.95, "below_conduction_band_eV": 1.36}], "formation_energy_with_fermi_level_at_valence_band_top_eV": {"+1": -6.52, "0": 1.12, "-1": 9.07}, "formation_energy_with_fermi_level_in_mid_gap_eV": -1.86, "growth_for_these_energies": {"favours_the_defect": "most", "chemical_potentials_from_elements_at_0_K_eV": {"F": -5.79}, "in_equilibrium_with": ["elemental Mg", "solid BaF₂ from the Materials Project", "solid Ba₂Mg₃F₁₀ from the Materials Project"]}, "opposite_growth": {"chemical_potentials_from_elements_at_0_K_eV": {"F": -1.09}, "in_equilibrium_with": ["F₂ gas at 1000 K and 1 bar"], "adds_to_formation_energy_eV": 4.7}, "unpaired_electrons": {"+1": 0, "0": 1, "-1": 0}, "capture_of_a_carrier": {"charge_before": 0, "captures": "hole", "zero_phonon_line_eV": 7.64, "relaxation_energy_eV": 2.02, "mean_phonon_energy_meV": 34, "huang_rhys_factor": 59.4, "classical_barrier_to_nonradiative_capture_eV": 3.93, "emission_peak_if_radiative_eV": 5.63, "emission_width_at_300_K_eV": 0.81}}, "structure": {"cell": {"a": 4.124, "b": 14.477, "c": 5.819}, "sites": [["Ba", "4a", 0, 0.148, 0], ["Mg", "4a", 0, 0.4141, 0.0366], ["F", "4a", 0, 0.079, 0.5453], ["F", "4a", 0, 0.3039, 0.2337], ["F", "4a", 0, 0.333, 0.772], ["F", "4a", 0, 0.4753, 0.3462]], "relaxed_in": "r²SCAN", "starting_structure": "a measured one from the Crystallography Open Database"}, "ground_state": {"method": "r²SCAN", "program": "our DFT code", "energy_above_hull_meV_per_atom": 4, "magnetic_order": "none"}, "notes_on_the_results": {"notes": ["Charges from +1 to −1 were calculated, in a supercell of 48 atoms whose images lie 9.5 Å apart. There, at one mean-value k-point, away from Γ, VASP relaxed ten defect structures with PBEsol, and then, with r²SCAN, the best at each charge that the defect held. A relaxation stops, often at its first step in the second functional, once it is predicted to gain under 4 meV more in the first or 8 meV in the second, and that gain is counted. One that runs out of steps may have up to 50 meV left. The size correction (after Kumagai and Oba) uses a static permittivity of 8.0 to 15.4 by axis. Of three sites it is on the one that is lowest at a charge of +1, by 0.33 and 0.46 eV in PBEsol. Its other charges were started only there, and on another site its levels may differ. Of the four sites that F has, only three were calculated.", "Aligned by the mean electrostatic potential, HSE06's valence-band top lies 1.07 eV below r²SCAN's, and its conduction-band bottom 0.29 eV above r²SCAN's, whose gap is 7.95 eV with the supercell's settings. Unless it is said below, a deep level stays put while those edges move, so its depth changes by that edge's shift.", "At a charge of +1, one F atom nearby moves 2.0 Å, to lie between two empty sites, and then has 2 Mg at 1.94 to 2.03 Å and 1 Ba at 2.80 Å, while one other F atom moves 1.4 Å towards the site. At a charge of 0, with one unpaired electron and 64% of the atoms' spin on two Ba and one Mg, one F atom nearby moves 2.9 Å, into the empty site (so that the vacancy is then on that atom's site), and then has 2 Mg at 1.94 to 2.02 Å and 2 Ba at 2.84 Å. At a charge of −1, its 2 nearest Mg (at first 1.95 to 2.01 Å away) move about 0.15 Å inwards.", "These energies put the crystal 4 meV per atom above its competing phases of other formulas, which is within the functional's error, so it is taken as level with them, which narrows the chemical potentials' range or fixes them.", "At a charge of 0 the defect can capture a hole from the valence-band top, which frees 7.64 eV. The atoms then move, by 11.4 amu^½ Å in mass-weighted distance, and give 2.02 eV to phonons, so the emission peaks at 5.63 eV. Of that relaxation, 0.70 eV is the correction for the cell's size, mostly for the ions' polarisation beyond it. The motion and its forces are only those within the cell. By the forces that set off that motion, the phonons' mean energy is 34 meV, and so the Huang–Rhys factor is 59. That makes the band 0.62 eV wide at half its height in the cold, and 0.81 eV at 300 K. The two states' parabolas cross 3.9 eV up, which is the classical barrier to capture without light. Any error in HSE06's gap passes into these energies. Stiff modes rule the phonons' mean energy, so the Huang–Rhys factor is a lower bound. The hole is taken from its band's edge, though by this method it first traps itself in this crystal, by 1.96 eV, which would lower the zero-phonon line by as much. In our tests in GaN, this method's emission peaks were 0.15 to 0.9 eV too low.", "F₂ is taken as no richer than at 1000 K and 1 bar, and all else is at 0 K. With the Fermi level less than 6.52 eV above the valence-band top, or less than 0.24 eV below the conduction-band bottom, its energy is below zero, so it would form until it had pushed the Fermi level back.", "At a charge of 0 the vacancy has moved from the site that is named to a neighbouring one, which may be of another kind. Only the nearest neighbours are listed, so longer bonds may be left out. HSE06 often makes so wide a gap too narrow, by a few tenths of an eV or, in the widest, by over 2 eV, so levels may lie further from one edge or both than is given, and one just inside the true gap may be missed. The edges' error also passes into the formation energies of charged states, and of those with a shallow or localised carrier."]}, "run_times": {"this_property": ["Our DFT code, r²SCAN single point (12 atoms, 48 k-points): 9 s on 4 vCPUs (AMD EPYC).", "Our DFT code, HSE06 single point with band energies (12 atoms, 36 k-points, bands at 3 k-points): 46 s on 16 vCPUs (AMD EPYC).", "Our DFT code, r²SCAN single point with band energies (12 atoms, 135 k-points, bands at 4 k-points): 18 s on 4 vCPUs (AMD EPYC).", "Our DFT code, r²SCAN DFPT Γ-point phonons, permittivity and Born charges with their ground state (12 atoms, 48 k-points, further k-points of its own for the field's response): 18 s on 16 vCPUs (AMD EPYC).", "pydefect, finite-size charge corrections, 11 runs: 2 to 3 s each on 4 vCPUs, summing to 23 s.", "Its runs, timed or not, include those on the perfect crystal, and any on an element, but not those behind its hull of competing phases."]}}